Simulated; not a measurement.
{"formula": "Cs2Ag(CO3)2", "space_group": "C2/m", "property": "band gap", "method": {"name": "HSE06, without phonons or spin–orbit coupling", "program": "dft", "known_error": "We have no test on such magnets, and in our tests on 44 magnetic insulators of 3d metals HSE06 missed the measured gap by 0.7 eV on average."}, "notes": ["Whether the gap is direct is judged in the zone of the magnetic cell, which is twice as large as the crystal's primitive cell and folds its bands.", "The remaining notes are on the crystal's structure and ground state.", "r²SCAN can choose the wrong magnetic order, or give one to a crystal that really has none."], "values": {"band_gap_eV": 1.82, "gap_type": "direct", "least_direct_gap_eV": 1.82, "sizes_of_the_largest_moments_within_atomic_spheres_μB": {"Ag": 0.43}}, "structure": {"cell": {"a": 12.304, "b": 5.164, "c": 6.951, "beta": 115.22}, "sites": [["Cs", "4i", 0.1862, 0, 0.6909], ["Ag", "2a", 0, 0, 0], ["C", "4i", 0.495, 0, 0.207], ["O", "4i", 0.3827, 0, 0.1338], ["O", "8j", 0.0584, 0.2871, 0.2498]], "relaxed_in": "r²SCAN", "starting_structure": "a calculated one from the Alexandria database"}, "ground_state": {"method": "r²SCAN", "program": "dft", "energy_above_hull_meV_per_atom": 0, "band_gap_eV": 0.42, "magnetic_order": "antiferromagnetic"}, "run_times": {"this_property": ["HSE06 single point with band energies (22 atoms, 18 k-points, bands at 9 k-points, spin-polarised): 61 s on 16 vCPUs (Intel Xeon)."]}}